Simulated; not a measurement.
{"formula": "K2PrIO6", "space_group": "Fm-3m", "property": "band gap", "method": {"name": "HSE06, without phonons or spin–orbit coupling, but for the values that name the coupling", "program": "our DFT code", "known_error": "In our tests on crystals other than halides to which it gave 4 to 6 eV, HSE06 missed 14 measured band gaps by 0.4 eV on average, nearly always too narrow, and 28 edges of absorption by as much, either way."}, "notes": ["Real 4f levels can lie within the gap, and absorb light below it.", "The remaining notes are on the crystal's structure and ground state.", "Pr is calculated as trivalent, with its 4f electrons held in the core, so their moment and levels are left out. Its PAW file is pslibrary's, regenerated with an added f projector that was set by agreement with VASP.", "Pr's filled 4f level can really lie above the anions' bands, and narrow the gap greatly. Pr₂O₃'s measured optical gap is 3.9 eV (quoted by Boust et al., arXiv:2110.00400), while in our test HSE06 gave 5.3 with Pr's 4f shell frozen.", "The ground state's values with spin–orbit coupling are our DFT code's without it, plus the changes that VASP finds in r²SCAN, since our DFT code can't add it with our PAW files that hold 4f electrons in the core."], "caution": "Some of these results are doubtful; see the notes after them.", "values": {"band_gap_eV": 4.23, "gap_type": "indirect, but nearly direct", "valence_top_at": "Γ", "conduction_bottom_at": "X", "least_direct_gap_eV": 4.26, "least_direct_gap_at": "X", "band_gap_with_spin_orbit_eV": 4.23, "least_direct_gap_with_spin_orbit_eV": 4.26}, "structure": {"cell": {"a": 8.457}, "sites": [["K", "8c", 0.25, 0.25, 0.25], ["Pr", "4a", 0, 0, 0], ["I", "4b", 0.5, 0.5, 0.5], ["O", "24e", 0.2777, 0, 0]], "relaxed_in": "r²SCAN", "starting_structure": "a calculated one from the Alexandria database"}, "ground_state": {"method": "r²SCAN", "program": "our DFT code", "energy_above_hull_meV_per_atom": 0, "band_gap_eV": 3.1, "band_gap_with_spin_orbit_eV": 3.1, "magnetic_order_without_4f_moments": "none"}, "notes_on_the_results": {"notes": ["Spin–orbit coupling doesn't change the gap in VASP's r²SCAN on this structure, and so is taken not to change HSE06's. That is only an estimate. The least direct gap with it is estimated in the same way. The coupling can't be added in our DFT code, since our PAW files with 4f electrons in the core are only scalar-relativistic."]}, "run_times": {"this_property": ["Our DFT code, HSE06 single point (10 atoms, 4×4×4 k-mesh): 17 s on 16 vCPUs (Intel Xeon)."]}}